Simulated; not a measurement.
{"formula": "Y2Zn2Al", "space_group": "P4/mbm", "property": "relaxed structure and formation energy", "method": {"name": "r²SCAN", "program": "dft", "known_error": "On alloys and other crystals with few anions or none in our tests, it missed measured formation enthalpies by 0.05 eV per atom and volumes by 1.5% on average. Its competing phases and elements may have used any of our builds. Put on one zero, their energies agreed within 0.13 meV per atom in nine of ten, but about one magnetic run in fifty ended in another state."}, "notes": ["A learned potential took the relaxation's first steps, and DFT finished it. No distortion of lower symmetry was looked for, except any that an order of spins or orbitals brings, so the crystal may be unstable against one.", "The hull is built from a list of measured and predicted phases of these elements, in the same method. Most of those were relaxed by a learned potential and then loosely by DFT, which in a few left the potential's cell as it was.", "In our tests the cohesive energies of 22 transition metals missed by 0.4 eV per atom on average, and a compound carries its elements' errors in proportion.", "The states at the Fermi level are averaged over about 0.1 eV.", "The formation energy is relative to hcp Y (ferromagnetic in r²SCAN, unlike the real metal; the moments lower that metal by about 40 meV per Y atom), hcp Zn and fcc Al.", "Our list of phases has no other structure of this formula, so none was compared."], "values": {"formation_energy_eV_per_atom": -0.436, "energy_above_hull_meV_per_atom": 31, "cohesive_energy_eV_per_atom": 3.39, "band_gap_eV": 0.0, "states_at_fermi_level_per_eV_per_atom": 0.9, "unenhanced_sommerfeld_coefficient_mJ_per_K2_per_mol_of_atoms": 2.11, "density_g_per_cm3": 5.16, "volume_Å3_per_atom": 21.61, "magnetic_order": "none", "dimensions_of_bonding": 3, "is_polar": false, "nearest_neighbours_Å": {"Zn–Zn": 2.5, "Zn–Al": 2.74, "Y–Zn": 2.96}, "neighbours": {"Y": "6 Zn (2 at 2.96 and 4 at 3.08 Å), 4 Al at 3.40 Å and 5 Y (1 at 3.44 and 4 at 3.64 Å)", "Zn": "1 Zn at 2.50 Å, 2 Al at 2.74 Å and 6 Y (2 at 2.96 and 4 at 3.08 Å)", "Al": "4 Zn at 2.74 Å and 8 Y at 3.40 Å [cuboctahedron]"}, "lowest_mixture_of_other_formulas": [{"formula": "YZnAl", "space_group": "Pnma", "share_of_atoms": 0.6, "formation_energy_eV_per_atom": -0.52, "structure_is_by_analogy": true}, {"formula": "YZn", "space_group": "Pm-3m", "share_of_atoms": 0.4, "formation_energy_eV_per_atom": -0.386}], "energy_above_that_mixture_meV_per_atom": 31}, "structure": {"cell": {"a": 6.964, "c": 4.456}, "sites": [["Y", "4g", 0.1748, 0.6748, 0], ["Zn", "4h", 0.3729, 0.8729, 0.5], ["Al", "2b", 0, 0, 0.5]], "relaxed_in": "r²SCAN", "before_relaxation": {"source": "a calculated one from the Alexandria database", "space_group": "P4/mbm", "cell": {"a": 6.982, "c": 4.491}, "sites": [["Y", "4g", 0.1747, 0.6747, 0], ["Zn", "4h", 0.3718, 0.8718, 0.5], ["Al", "2b", 0, 0, 0.5]]}}, "notes_on_the_results": {"notes": ["No lower state came from starting with parallel or opposed spins."]}, "run_times": {"relaxation_and_ground_state": ["The learned potential PET-MAD, first guess at the structure, which DFT may not use (10 atoms): 9 s on 4 vCPUs (AMD EPYC).", "r²SCAN single point, 14 runs: from 12 s (10 atoms, 144 k-points, light settings) to 2.0 min (10 atoms, 144 k-points, spin-polarised, light settings) on 4 vCPUs (Intel Xeon), summing to 9.7 min.", "r²SCAN single point, 2 runs (20 atoms, 72 k-points, spin-polarised, light settings): 21 to 24 s each on 16 vCPUs (Intel Xeon).", "r²SCAN relaxation (10 atoms, 180 k-points, 5 steps): 9 s on 16 vCPUs (Intel Xeon).", "r²SCAN single point with band energies (10 atoms, 192 k-points, bands at 128 k-points): 7 s on 16 vCPUs (Intel Xeon).", "Together these used 56 vCPU-minutes."]}}